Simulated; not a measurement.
{"material": "amorphous Sc₀.₅Ti₀.₅O₁.₂₇N₀.₃₂ on monolayer WS₂", "family": "amorphous insulators on monolayer channels", "design": {"channel": "WS2", "host": "Ti", "guest": "Sc", "share": 0.5, "nitrogen": 0.2}, "what": "one periodic stack of amorphous Sc₀.₅Ti₀.₅O₁.₂₇N₀.₃₂ and monolayer WS₂, with two interfaces", "formula": "Sc23Ti23W12H8N15O62S24", "method": "A stack is periodic, with one perfect trigonal prismatic sheet of 12 formula units between the two faces of a film of the insulator. The film was melted and quenched alone by the learned potential PET-MAD, with every mass set to 25 u, and four hydrogens on each face, which extra anions balance (two H₂O in an oxide). Restraints kept it within 21 Å, the anions apart, and each hydrogen on an anion near its face. That potential, with D3's dispersion, laid the sheet on the film and set the stack's height. Then r²SCAN+rVV10 relaxed its atoms for up to about eight steps at Γ, and r²SCAN at one other k-point lined up the sheet and the film's middle by the potentials at their atoms. The insulator's edges are medians over 6 cells of the glass alone, which PET-MAD quenched and r²SCAN relaxed. They are from PBE0 with 1/ε∞ of exact exchange, in one snapshot of PET-MAD's zero-point and 300 K vibrations. The sheet is cut from the 2H crystal, as r²SCAN+rVV10 relaxes that. Its edges are the free sheet's in HSE06, each moved as spin–orbit coupling moves r²SCAN's. The code is our DFT code, but for the crystal, the spin–orbit shifts and the glass's ε∞, which are VASP's.", "check_against_measurements": {"summary": "This method failed its check, against 20 barriers for holes by photoemission on MoS₂ and WS₂ of one or more layers. A change of insulator was 1.31 eV off (root mean square), where 0.5 was allowed and predicting no change gives 1.28. The values were 1.0 eV off, and the worst, one each of TiO₂ and ZnO, 2.5 eV. Three changes of channel on silica were 0.95 eV off, against 0.57. Six conduction edges by internal photoemission were from 0.4 eV too low to 1.4 eV too high. These figures are from before hydrogen was tethered to the anions in the melt. The channel's gap, which the barrier for electrons subtracts, is unchecked, as are the density, the permittivity and the bonds.", "properties": {}}, "caveats": ["The barriers rest on the dipoles of the film's faces, which the potential and the assumed amount of hydrogen set, and the standard errors leave that out. The potential feels no long-range field, and nothing keeps a film unpolarised. So a stack's barriers are for the film's middle, between faces whose own can differ by 2 eV. An insulator that is grown on a sheet may meet it quite differently, and its screening of the sheet's gap isn't included.", "A stack has a gap if r²SCAN gives it over 0.3 eV at its one k-point. The others are averaged in, and the mean is unsound if they are the majority.", "By our own rule, a cell is partly crystallised if its cations' strongest Bragg peak is over half a perfect crystal's. Glassy ones have 0.15 to 0.4 of it, and some lie between.", "The hybrid's gaps of these glasses can miss those of real films by about 2 eV either way. Silica's is 9.9 eV against a measured 8.9 (Afanas'ev and Stesmans, 2000).", "The quick quench leaves defects in some films, such as molecules of water, or silicon with under four anions."], "this_stack": {"electron_barrier_ev": 0.749, "hole_barrier_ev": 1.167, "r2scan_gap_at_one_k_point_ev": 2.162}, "mean_of_all_stacks": {"electron_barrier_ev": 0.72, "hole_barrier_ev": 1.196, "percent_with_a_gap": 100.0}, "partly_crystallised": false, "strongest_bragg_peak_of_the_cations": 0.194, "closest_pair_across_without_hydrogen": {"atoms": "S–O", "angstrom": 2.78}, "hydrogens_on_no_anion": 0, "oxygens_with_two_or_more_hydrogens": 1, "quench_ps": 14.7, "structure_from_learned_potential": {"lattice_angstrom": [[10.97, 0.0, 0.0], [-5.485, 9.5, 0.0], [0.0, 0.0, 23.538]], "sites_fractional": [["W", 0.1913, 0.6816, 0.067], ["S", 0.8595, 0.349, 0.0021], ["S", 0.8565, 0.348, 0.1344], ["W", 0.3576, 0.0147, 0.0666], ["S", 0.0233, 0.6814, 0.0002], ["S", 0.0246, 0.6825, 0.1332], ["W", 0.191, 0.1812, 0.0675], ["S", 0.8558, 0.8462, 0.0015], ["S", 0.8581, 0.849, 0.1337], ["W", 0.3579, 0.516, 0.0688], ["S", 0.025, 0.183, 0.0024], ["S", 0.0241, 0.1811, 0.134], ["W", 0.5244, 0.8486, 0.0667], ["S", 0.1912, 0.5136, 0.0016], ["S", 0.1913, 0.5163, 0.1348], ["W", 0.5249, 0.348, 0.0679], ["S", 0.1911, 0.0157, 0.0008], ["S", 0.1907, 0.0151, 0.133], ["W", 0.6901, 0.6815, 0.0679], ["S", 0.3595, 0.3509, 0.003], ["S", 0.3571, 0.3461, 0.1336], ["W", 0.8572, 0.0146, 0.0672], ["S", 0.5237, 0.68, 0.0012], ["S", 0.5245, 0.6837, 0.1343], ["W", 0.6909, 0.1819, 0.0672], ["S", 0.3573, 0.848, 0.0], ["S", 0.358, 0.8486, 0.1329], ["W", 0.8575, 0.5148, 0.0677], ["S", 0.5251, 0.1833, 0.0005], ["S", 0.5233, 0.1801, 0.1335], ["W", 0.0243, 0.8484, 0.067], ["S", 0.691, 0.5151, 0.0015], ["S", 0.6909, 0.5159, 0.1338], ["W", 0.0249, 0.3495, 0.0685], ["S", 0.6921, 0.0163, 0.0005], ["S", 0.6906, 0.0151, 0.1332], ["Sc", 0.0064, 0.1437, 0.431], ["O", 0.4805, 0.8225, 0.6366], ["N", 0.8474, 0.5052, 0.6993], ["O", 0.0883, 0.8948, 0.5926], ["Sc", 0.9652, 0.8245, 0.8691], ["N", 0.0029, 0.3682, 0.7681], ["Ti", 0.0902, 0.1729, 0.8698], ["N", 0.9883, 0.0766, 0.7083], ["O", 0.6347, 0.7034, 0.3285], ["Sc", 0.8375, 0.9165, 0.768], ["O", 0.3401, 0.716, 0.2996], ["Ti", 0.682, 0.5506, 0.6734], ["O", 0.9961, 0.871, 0.7873], ["O", 0.3383, 0.0365, 0.4921], ["O", 0.3669, 0.4655, 0.5559], ["Ti", 0.8423, 0.0816, 0.6534], ["N", 0.117, 0.7248, 0.744], ["O", 0.3596, 0.9707, 0.6039], ["Ti", 0.1182, 0.4614, 0.4002], ["O", 0.7815, 0.2828, 0.8839], ["Sc", 0.1629, 0.0151, 0.3176], ["Ti", 0.8123, 0.8462, 0.348], ["O", 0.4619, 0.2295, 0.7968], ["O", 0.7132, 0.9646, 0.7128], ["O", 0.726, 0.5466, 0.5962], ["O", 0.958, 0.9409, 0.302], ["O", 0.8059, 0.978, 0.4005], ["Ti", 0.1762, 0.2982, 0.5373], ["Ti", 0.8421, 0.338, 0.7158], ["Sc", 0.7931, 0.2995, 0.3614], ["Sc", 0.5166, 0.2122, 0.4819], ["Sc", 0.5205, 0.9625, 0.5664], ["O", 0.5664, 0.4291, 0.8746], ["O", 0.9132, 0.9905, 0.607], ["O", 0.1072, 0.433, 0.5592], ["N", 0.4199, 0.7102, 0.7473], ["O", 0.6154, 0.3513, 0.2526], ["O", 0.9635, 0.2781, 0.3866], ["O", 0.6275, 0.1842, 0.5453], ["O", 0.1911, 0.2266, 0.7979], ["O", 0.8917, 0.774, 0.6853], ["O", 0.9827, 0.4651, 0.4652], ["O", 0.063, 0.5708, 0.3624], ["Sc", 0.1964, 0.8095, 0.6429], ["O", 0.7585, 0.7887, 0.8482], ["Ti", 0.4114, 0.3674, 0.6221], ["O", 0.7215, 0.0363, 0.5943], ["O", 0.7569, 0.4532, 0.3753], ["Ti", 0.388, 0.3248, 0.837], ["O", 0.4743, 0.354, 0.4471], ["Ti", 0.9295, 0.6704, 0.7481], ["O", 0.4192, 0.4824, 0.2403], ["O", 0.2743, 0.2449, 0.8964], ["O", 0.8548, 0.7314, 0.3855], ["Sc", 0.4206, 0.5947, 0.3058], ["O", 0.9378, 0.8952, 0.4938], ["N", 0.7135, 0.2428, 0.7744], ["O", 0.9521, 0.2861, 0.6605], ["O", 0.191, 0.3563, 0.4582], ["Sc", 0.9246, 0.7259, 0.5388], ["Sc", 0.1493, 0.9606, 0.4523], ["O", 0.2635, 0.6401, 0.4365], ["O", 0.173, 0.1439, 0.5092], ["O", 0.8455, 0.3902, 0.5805], ["O", 0.179, 0.8777, 0.8587], ["O", 0.2552, 0.4477, 0.3581], ["Sc", 0.8407, 0.2827, 0.5099], ["Sc", 0.2219, 0.9281, 0.7705], ["O", 0.4625, 0.4106, 0.3423], ["Ti", 0.887, 0.253, 0.8319], ["N", 0.5078, 0.5653, 0.654], ["Ti", 0.5137, 0.8818, 0.7107], ["O", 0.6941, 0.2042, 0.4386], ["Ti", 0.3149, 0.3303, 0.4028], ["O", 0.0415, 0.3082, 0.8819], ["O", 0.4807, 0.8691, 0.3988], ["N", 0.4328, 0.9907, 0.7335], ["O", 0.5382, 0.6106, 0.4424], ["O", 0.2239, 0.2275, 0.6121], ["O", 0.6748, 0.2106, 0.6659], ["O", 0.0581, 0.6499, 0.5824], ["O", 0.9419, 0.1709, 0.5093], ["O", 0.2285, 0.5713, 0.841], ["Sc", 0.9262, 0.6023, 0.4193], ["Ti", 0.4568, 0.5687, 0.7338], ["Sc", 0.191, 0.5817, 0.7476], ["O", 0.365, 0.7361, 0.5397], ["Ti", 0.0924, 0.2625, 0.7401], ["Sc", 0.2736, 0.0796, 0.5706], ["Ti", 0.6541, 0.0192, 0.4058], ["O", 0.6758, 0.1055, 0.3387], ["O", 0.196, 0.8991, 0.3774], ["N", 0.2026, 0.8721, 0.2532], ["Sc", 0.7979, 0.9446, 0.5323], ["N", 0.8364, 0.5822, 0.8277], ["Sc", 0.2759, 0.7678, 0.3659], ["N", 0.6158, 0.7282, 0.5486], ["Sc", 0.1576, 0.6299, 0.5101], ["Sc", 0.5825, 0.527, 0.5152], ["O", 0.9026, 0.0961, 0.816], ["Ti", 0.6581, 0.6066, 0.8274], ["Sc", 0.6708, 0.3398, 0.8408], ["O", 0.0726, 0.7484, 0.4783], ["O", 0.3005, 0.1712, 0.2693], ["O", 0.4401, 0.5083, 0.8138], ["Ti", 0.5449, 0.1855, 0.7286], ["Ti", 0.6559, 0.3249, 0.6048], ["N", 0.5448, 0.348, 0.6745], ["Ti", 0.0211, 0.9513, 0.6608], ["O", 0.0085, 0.0039, 0.9009], ["O", 0.1892, 0.9788, 0.6911], ["N", 0.6679, 0.6296, 0.7498], ["N", 0.1822, 0.1433, 0.3929], ["Sc", 0.6406, 0.5495, 0.3886], ["O", 0.6282, 0.9511, 0.4893], ["O", 0.7717, 0.5734, 0.4816], ["N", 0.4867, 0.3035, 0.5634], ["Ti", 0.0277, 0.4773, 0.6164], ["Ti", 0.4462, 0.3453, 0.2671], ["O", 0.1754, 0.5972, 0.6621], ["O", 0.2577, 0.4233, 0.7195], ["Sc", 0.4779, 0.7433, 0.4681], ["Ti", 0.463, 0.662, 0.5923], ["H", 0.6876, 0.426, 0.2302], ["H", 0.1151, 0.8089, 0.2299], ["H", 0.2686, 0.9482, 0.2256], ["H", 0.2497, 0.8128, 0.2609], ["H", 0.2404, 0.8793, 0.8882], ["H", 0.892, 0.5577, 0.8561], ["H", 0.1642, 0.4823, 0.8605], ["H", 0.3217, 0.5819, 0.8442]]}, "structure_after_r2scan": {"lattice_angstrom": [[10.97, 0.0, 0.0], [-5.485, 9.5, 0.0], [0.0, 0.0, 23.538]], "sites_fractional": [["W", 0.2506, 0.6728, 0.0648], ["S", 0.9176, 0.34, 0.9996], ["S", 0.9157, 0.3394, 0.1329], ["W", 0.4173, 0.0063, 0.0645], ["S", 0.083, 0.6716, 0.9979], ["S", 0.0841, 0.6728, 0.1313], ["W", 0.2506, 0.1739, 0.0653], ["S", 0.9151, 0.8367, 0.9986], ["S", 0.9174, 0.8394, 0.1317], ["W", 0.417, 0.5063, 0.0663], ["S", 0.0835, 0.1761, 0.0005], ["S", 0.0833, 0.1725, 0.1325], ["W", 0.5839, 0.8398, 0.065], ["S", 0.2505, 0.5052, 0.9989], ["S", 0.2507, 0.5082, 0.1326], ["W", 0.5842, 0.3389, 0.0658], ["S", 0.2503, 0.0076, 0.998], ["S", 0.2507, 0.0067, 0.1305], ["W", 0.7493, 0.672, 0.0656], ["S", 0.4192, 0.341, 0.0], ["S", 0.4172, 0.3381, 0.1323], ["W", 0.9166, 0.0061, 0.0651], ["S", 0.5825, 0.6716, 0.9987], ["S", 0.5837, 0.6738, 0.1325], ["W", 0.7503, 0.1726, 0.0655], ["S", 0.4173, 0.8393, 0.998], ["S", 0.417, 0.84, 0.1315], ["W", 0.9168, 0.5059, 0.0654], ["S", 0.5845, 0.1736, 0.9983], ["S", 0.5829, 0.1711, 0.1321], ["W", 0.0836, 0.839, 0.0646], ["S", 0.7501, 0.5058, 0.9988], ["S", 0.7508, 0.5066, 0.1321], ["W", 0.0837, 0.3411, 0.0666], ["S", 0.7507, 0.0067, 0.9982], ["S", 0.7503, 0.0057, 0.132], ["Sc", 0.9877, 0.1375, 0.4305], ["O", 0.4721, 0.8276, 0.6359], ["N", 0.8222, 0.5081, 0.7051], ["O", 0.0656, 0.8913, 0.5931], ["Sc", 0.9512, 0.8382, 0.8662], ["N", 0.9913, 0.388, 0.7705], ["Ti", 0.0861, 0.1899, 0.8722], ["N", 0.9765, 0.0871, 0.7078], ["O", 0.616, 0.6951, 0.327], ["Sc", 0.8276, 0.9404, 0.7709], ["O", 0.3185, 0.7065, 0.3007], ["Ti", 0.6629, 0.553, 0.6743], ["O", 0.9808, 0.8839, 0.784], ["O", 0.3232, 0.0335, 0.4935], ["O", 0.3539, 0.4681, 0.5569], ["Ti", 0.8269, 0.0894, 0.6541], ["N", 0.1, 0.7357, 0.7427], ["O", 0.337, 0.9616, 0.6039], ["Ti", 0.1007, 0.458, 0.4016], ["O", 0.7947, 0.338, 0.883], ["Sc", 0.1436, 0.0075, 0.318], ["Ti", 0.7921, 0.8385, 0.3483], ["O", 0.4565, 0.2501, 0.7948], ["O", 0.6987, 0.9718, 0.7138], ["O", 0.7109, 0.5443, 0.5973], ["O", 0.9385, 0.9299, 0.3024], ["O", 0.7886, 0.9735, 0.4003], ["Ti", 0.1507, 0.2869, 0.5361], ["Ti", 0.8264, 0.3447, 0.7184], ["Sc", 0.7777, 0.2943, 0.3628], ["Sc", 0.5006, 0.2098, 0.4819], ["Sc", 0.5032, 0.9626, 0.566], ["O", 0.5594, 0.4463, 0.8743], ["O", 0.8969, 0.9961, 0.6081], ["O", 0.0951, 0.4335, 0.5601], ["N", 0.4051, 0.718, 0.7471], ["O", 0.5977, 0.3559, 0.251], ["O", 0.9476, 0.274, 0.3871], ["O", 0.6094, 0.1831, 0.5462], ["O", 0.1841, 0.2366, 0.7999], ["O", 0.8701, 0.774, 0.6845], ["O", 0.9657, 0.4596, 0.4666], ["O", 0.0452, 0.5671, 0.364], ["Sc", 0.1701, 0.805, 0.6437], ["O", 0.7433, 0.8108, 0.8446], ["Ti", 0.3933, 0.3672, 0.6201], ["O", 0.7088, 0.0439, 0.5936], ["O", 0.7381, 0.4464, 0.3766], ["Ti", 0.3811, 0.3396, 0.8383], ["O", 0.4576, 0.3503, 0.4455], ["Ti", 0.913, 0.6814, 0.7492], ["O", 0.386, 0.4676, 0.2397], ["O", 0.2703, 0.2595, 0.8986], ["O", 0.8327, 0.7238, 0.3869], ["Sc", 0.4003, 0.5864, 0.3054], ["O", 0.9177, 0.8898, 0.4951], ["N", 0.7012, 0.2448, 0.7773], ["O", 0.939, 0.2937, 0.6639], ["O", 0.1753, 0.3498, 0.4586], ["Sc", 0.9048, 0.7196, 0.5402], ["Sc", 0.1323, 0.9556, 0.4538], ["O", 0.2466, 0.6357, 0.4376], ["O", 0.1542, 0.1352, 0.5092], ["O", 0.8297, 0.3863, 0.5827], ["O", 0.1651, 0.8983, 0.8567], ["O", 0.2374, 0.4433, 0.3595], ["Sc", 0.8219, 0.277, 0.5124], ["Sc", 0.2063, 0.9413, 0.7684], ["O", 0.4416, 0.4045, 0.3404], ["Ti", 0.8858, 0.2811, 0.8347], ["N", 0.4892, 0.5648, 0.6554], ["Ti", 0.4988, 0.8882, 0.71], ["O", 0.6799, 0.1998, 0.4398], ["Ti", 0.2966, 0.3245, 0.4023], ["O", 0.036, 0.3237, 0.8853], ["O", 0.4625, 0.8636, 0.3992], ["N", 0.4178, 0.9982, 0.734], ["O", 0.5218, 0.6069, 0.4418], ["O", 0.2071, 0.2265, 0.6106], ["O", 0.6624, 0.215, 0.6682], ["O", 0.0375, 0.6454, 0.5828], ["O", 0.9331, 0.1723, 0.5108], ["O", 0.2184, 0.5904, 0.843], ["Sc", 0.9062, 0.5965, 0.4207], ["Ti", 0.4342, 0.5705, 0.7344], ["Sc", 0.1743, 0.5923, 0.7499], ["O", 0.3507, 0.7352, 0.5399], ["Ti", 0.0714, 0.2651, 0.7454], ["Sc", 0.2546, 0.0745, 0.5722], ["Ti", 0.6359, 0.014, 0.4064], ["O", 0.6576, 0.1017, 0.3395], ["O", 0.1784, 0.8952, 0.379], ["N", 0.1729, 0.8524, 0.2562], ["Sc", 0.7807, 0.9406, 0.5335], ["N", 0.8275, 0.6097, 0.8303], ["Sc", 0.2567, 0.7626, 0.3666], ["N", 0.6026, 0.7265, 0.5492], ["Sc", 0.1412, 0.6275, 0.5111], ["Sc", 0.5638, 0.5233, 0.5146], ["O", 0.9111, 0.1276, 0.812], ["Ti", 0.6379, 0.624, 0.8285], ["Sc", 0.6726, 0.3715, 0.836], ["O", 0.0539, 0.7435, 0.4792], ["O", 0.2816, 0.1591, 0.2678], ["O", 0.4229, 0.5228, 0.817], ["Ti", 0.5323, 0.1918, 0.7303], ["Ti", 0.6384, 0.3264, 0.6056], ["N", 0.5276, 0.3479, 0.6726], ["Ti", 0.0006, 0.9521, 0.6609], ["O", 0.9896, 0.0161, 0.898], ["O", 0.174, 0.987, 0.6882], ["N", 0.6436, 0.6219, 0.7514], ["N", 0.162, 0.1375, 0.3926], ["Sc", 0.6203, 0.5413, 0.3868], ["O", 0.6131, 0.9486, 0.4897], ["O", 0.7539, 0.566, 0.4833], ["N", 0.4701, 0.3032, 0.5622], ["Ti", 0.0145, 0.4749, 0.6171], ["Ti", 0.4224, 0.3364, 0.2654], ["O", 0.1576, 0.6009, 0.6633], ["O", 0.2386, 0.4294, 0.7237], ["Sc", 0.4607, 0.7388, 0.4679], ["Ti", 0.4499, 0.6633, 0.5929], ["H", 0.6715, 0.436, 0.2313], ["H", 0.0791, 0.7922, 0.2363], ["H", 0.2363, 0.9246, 0.2269], ["H", 0.2154, 0.7881, 0.2621], ["H", 0.2302, 0.9238, 0.8878], ["H", 0.8756, 0.5792, 0.8602], ["H", 0.155, 0.5041, 0.8641], ["H", 0.3093, 0.5942, 0.8437]]}, "definitions": "The barrier for holes is the channel's valence edge less the insulator's, and that for electrons is the insulator's conduction edge less the channel's. By our own rule, the glass's valence edge passes over one filled level for every 20 anions, which in oxides usually puts it 0.2 to 0.7 eV under the highest, and with nitrogen can put it further. Its conduction edge passes over up to as many empty levels that are spread over fewer than ten atoms.", "run_times": ["r²SCAN and HSE06 on the channel in our DFT code, 2 runs (3 to 12 atoms): 22 to 28 s each on 16 vCPUs (AMD EPYC, Intel Xeon).", "melt, quench and vibrations of the glass with PET-MAD, 6 runs (109 atoms): 969 to 2,517 s each on 4 vCPUs (AMD EPYC, Intel Xeon).", "r²SCAN relaxation of the glass in our DFT code, 6 runs (109 atoms): 212 to 484 s each on 16 vCPUs (AMD EPYC).", "levels of the glass in our DFT code, once with HSE06 and twice with dielectric-dependent PBE0, 6 runs (109 atoms): 294 to 658 s each on 16 vCPUs (AMD EPYC, Intel Xeon).", "melt and quench of the film with PET-MAD, 16 runs (131 atoms): 797 to 1,098 s each on 4 vCPUs (Intel Xeon).", "relaxation of the sheet on the film with PET-MAD and D3, 16 runs (167 atoms): 340 to 648 s each on 4 vCPUs (AMD EPYC, Intel Xeon).", "r²SCAN+rVV10 relaxation of the stack in our DFT code, 16 runs (167 atoms): 54 to 185 s each on 16 vCPUs (AMD EPYC, Intel Xeon)."]}